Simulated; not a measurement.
{"formula": "AlCrF5", "space_group": "Immm", "property": "relaxed structure and formation energy", "method": {"name": "r²SCAN+U (U = 1 eV on Cr)", "program": "dft", "known_error": "On oxides and halides with a U in our tests, it missed measured formation enthalpies by 0.03 eV per atom and volumes by 1% on average. Its competing phases and elements may have used one too. Put on one zero, their energies agreed within 0.13 meV per atom in nine of ten, but about one magnetic run in fifty ended in another state."}, "notes": ["A learned potential took the relaxation's first steps, and DFT finished it. No distortion of lower symmetry was looked for, except any that an order of spins or orbitals brings, so the crystal may be unstable against one.", "The hull is built from a list of measured and predicted phases of these elements, in the same method. Most of those were relaxed by a learned potential and then loosely by DFT, which in a few left the potential's cell as it was.", "The energies of the metals with a U, and of O₂, F₂ and Cl₂, each have a shift that is fitted to measured formation enthalpies.", "In our tests on fluorides of Cr and Co, the method favoured the metal's higher valence by about 0.2 eV per metal atom, which bears on the energy above the hull.", "A label such as F1 counts that element's sites, in the structure's order.", "The formation energy is relative to fcc Al, Cr's fitted energy and F₂'s fitted energy.", "The relaxed crystal is itself among the listed phases, one from the Materials Project.", "In our tests on five chlorides and bromides, the gap in r²SCAN with a U was up to 1.5 eV too narrow. We have tested no fluoride, whose gap may be several eV too narrow.", "r²SCAN+U can choose the wrong magnetic order, or give one to a crystal that really has none."], "caution": "Some of these results are doubtful; see the notes after them.", "structure": {"cell": {"a": 3.611, "b": 6.213, "c": 7.468}, "sites": [["Al", "2a", 0, 0, 0], ["Cr", "2c", 0.5, 0.5, 0], ["F", "2b", 0, 0.5, 0.5], ["F", "4g", 0, 0.291, 0], ["F", "4i", 0, 0, 0.2393]], "relaxed_in": "r²SCAN+U (U = 1 eV on Cr)", "before_relaxation": {"source": "a calculated one from the Materials Project", "space_group": "Immm", "cell": {"a": 3.6, "b": 6.193, "c": 7.46}, "sites": [["Al", "2a", 0, 0, 0], ["Cr", "2c", 0.5, 0.5, 0], ["F", "2b", 0, 0.5, 0.5], ["F", "4g", 0, 0.2918, 0], ["F", "4i", 0, 0, 0.2394]]}}, "values": {"formation_energy_eV_per_atom": -3.351, "energy_above_hull_meV_per_atom": 29, "band_gap_eV": 1.55, "gap_is_direct": false, "least_direct_gap_eV": 1.59, "density_g_per_cm3": 3.45, "volume_Å3_per_atom": 11.97, "magnetic_order": "ferromagnetic", "kind_of_order_is_decided_in_this_method": false, "net_moment_μB_per_formula_unit": 4.0, "dimensions_of_bonding": 3, "is_polar": false, "nearest_neighbours_Å": {"Al–F": 1.79, "Cr–F": 1.95}, "neighbours": {"Al": "6 F (2 at 1.79 and 4 at 1.81 Å) [AlF₆ octahedron]", "Cr": "6 F (2 at 1.95 and 4 at 2.22 Å, the nearest two 180° apart) [CrF₆ octahedron, uneven bonds, angles 71 to 109°]", "F1": "2 Al at 1.81 Å (180° apart)", "F2": "1 Al at 1.81 Å and 2 Cr at 2.22 Å", "F3": "1 Al at 1.79 Å and 1 Cr at 1.95 Å (Al–F–Cr 180°)"}, "shortest_distances_of_other_pairs_Å": {"Al–Cr": 3.59, "Al–Al": 3.61, "Cr–Cr": 3.61}, "lowest_mixture_of_other_formulas": [{"formula": "AlF3", "space_group": "R-3c", "share_of_atoms": 0.571, "formation_energy_eV_per_atom": -3.886, "structure_is_from": "the Materials Project"}, {"formula": "CrF3", "space_group": "R-3c", "share_of_atoms": 0.381, "formation_energy_eV_per_atom": -3.044, "structure_is_from": "the Materials Project"}, {"formula": "Cr", "share_of_atoms": 0.048}], "energy_above_that_mixture_meV_per_atom": 29}, "notes_on_the_results": {"notes": ["Through its 6 F, Al shares corners with 2 Al (Al–F–Al 180°) and 6 Cr. Through its 6 F, Cr shares edges with 2 Cr, and corners with 6 Al.", "Another structure of this formula, one built by analogy in space group Cmcm, lies 1 meV per atom below the crystal, which counts as a tie, and has nearly the same volume.", "The lowest calculated mixture of competing phases rests on the fitted energy of Cr, with which that metal's compounds are usually off by 0.1 eV for each of its atoms, and seldom by over 0.3. Alloys and other metal-rich compounds of Cr are left out in r²SCAN+U, and one of them might lower the mixture.", "The magnetic order is undecided, since the lowest states are too close to rank with confidence.", "The gap depends on the order: in r²SCAN+U and on the same k-points, another state, with opposed spins and no net moment, has a gap that is 0.17 eV wider.", "Occupations of the d shells' natural orbitals, out of 1 for each spin, with U = 1 eV on Cr: Cr, majority 0.99 × 3, 0.98, 0.15 and minority 0.11, 0.06, 0.04 × 2, 0.02.", "The electrons with a U may settle in several states, and this is the lowest that a search found in this cell.", "The band gap is indirect, from the zone-boundary point k = (0, 0.5, 0.5) to the zone-boundary point k = (0, 0, 1). Both edges of the gap belong to the majority spin. The least direct gap within one spin lies at the zone-boundary point k = (0, 0, 1). Here k is in the reciprocal axes of the conventional cell."]}, "run_times": {"relaxation_and_ground_state": ["r²SCAN+U single point, 15 runs (spin-polarised): from 6 s (7 atoms, 144 k-points, light settings) to 19 s (7 atoms, 768 k-points) on 4 vCPUs (AMD EPYC), summing to 2.1 min.", "r²SCAN+U single point, 5 runs (spin-polarised): from 7 s (28 atoms, 45 k-points, light settings) to 24 s (28 atoms, 192 k-points) on 16 vCPUs (AMD EPYC), summing to 63 s.", "r²SCAN+U search for the lowest filling of the orbitals, 2 runs (7 atoms, 32 k-points, spin-polarised, light settings): 4 to 6 s each on 4 vCPUs (AMD EPYC).", "r²SCAN+U relaxation (7 atoms, 144 k-points, spin-polarised, 6 steps): 16 s on 4 vCPUs (AMD EPYC).", "r²SCAN+U single point with band energies (7 atoms, 768 k-points, bands at 139 k-points, spin-polarised): 12 s on 16 vCPUs (AMD EPYC).", "r²SCAN+U single point with band energies (7 atoms, 768 k-points, bands at 23 k-points, spin-polarised): 27 s on 4 vCPUs (AMD EPYC).", "Together these used 32 vCPU-minutes."]}}